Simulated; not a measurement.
{"series": "dissociative adsorption, as the site changes (reaction: AsH₃(g) → AsH₂* + H*; crystal: Si; face: (001)-2×1; cover of the other sites: none)", "what_changes": "the site", "about": "These values are gathered from the members' own records, and the series may have further members that aren't given here. A pair of members is compared in the methods that have both. The methods disagree on it if two put it in opposite orders, each by more than any stated margin, and it's otherwise too close to tell if one is within that margin. Signs are counted likewise. A percentage is null where the mean size is within the margin. Agreement between methods doesn't show that they're right.", "quantities": [{"quantity": "the barrier from the lowest earlier minimum on the surface to the saddle, in eV", "methods_and_checks": ["Plane-wave PAW DFT on slabs in the DFT code, with no zero-point terms. A learned potential proposed the structures, r²SCAN+rVV10 converged them, and any other method is a single point on those. This sort of step missed our check against measurements. Against 3 measured activation energies of hydrides' and HCl's sticking on Si(001) and Ge(001), with zero-point terms added and the lowest of our mechanisms for each, r²SCAN+rVV10 was off by 0.33 eV on average (98% of their mean size), and too low in each. On the same structures the error was 0.26 eV (77%) in HSE06-D3(BJ), 0.21 eV (62%) in rev-vdW-DF2, 0.19 eV (57%) in RPBE. An apparent activation energy of sticking is only a rough measure of the saddle's energy from the gas. RPBE has no dispersion term, so can put a state that dispersion binds, as it does a large adsorbed molecule, far too high. The methods' agreement is therefore also counted without it."], "members": [{"member": "at facing atoms of two dimer rows (bare Si and bare Si)", "note": "Its own record lists a doubt.", "r²SCAN+rVV10": 0.13, "HSE06-D3(BJ)": 0.19, "rev-vdW-DF2": 0.09, "RPBE": 0.16}, {"member": "at neighbouring atoms of two dimers in one row (bare Si and bare Si)", "note": "Its own record lists a doubt.", "r²SCAN+rVV10": 0.26, "HSE06-D3(BJ)": 0.31, "rev-vdW-DF2": 0.25, "RPBE": 0.27}, {"member": "at the two atoms of one dimer (bare Si and bare Si)", "r²SCAN+rVV10": 0.58, "HSE06-D3(BJ)": 0.65, "rev-vdW-DF2": 0.56, "RPBE": 0.53}], "agreement": {"margin": 0.03, "all methods but RPBE": {"on_each_member's_sign": {"agree": 3, "disagree": 0}, "on_each_pair's_order": {"agree": 3, "disagree": 0}}, "all methods": {"on_each_member's_sign": {"agree": 3, "disagree": 0}, "on_each_pair's_order": {"agree": 3, "disagree": 0}}, "HSE06-D3(BJ) against r²SCAN+rVV10": {"on_each_member's_sign": {"agree": 3, "disagree": 0}, "on_each_pair's_order": {"agree": 3, "disagree": 0}, "mean_difference": 0.06, "mean_absolute_difference_as_percent_of_the_mean_size": 18.6, "mean_absolute_difference_in_changes_between_members_as_percent_of_their_mean_size": 4.4}, "rev-vdW-DF2 against r²SCAN+rVV10": {"on_each_member's_sign": {"agree": 3, "disagree": 0}, "on_each_pair's_order": {"agree": 3, "disagree": 0}, "mean_difference": -0.0233, "mean_absolute_difference_as_percent_of_the_mean_size": 7.2, "mean_absolute_difference_in_changes_between_members_as_percent_of_their_mean_size": 6.7}, "RPBE against r²SCAN+rVV10": {"on_each_member's_sign": {"agree": 3, "disagree": 0}, "on_each_pair's_order": {"agree": 3, "disagree": 0}, "mean_difference": -0.00333, "mean_absolute_difference_as_percent_of_the_mean_size": 9.3, "mean_absolute_difference_in_changes_between_members_as_percent_of_their_mean_size": 17.8}}}, {"quantity": "the largest rise on the whole way from the reactants to the products, any desorption included, in eV", "methods_and_checks": ["Plane-wave PAW DFT on slabs in the DFT code, with no zero-point terms. A learned potential proposed the structures, r²SCAN+rVV10 converged them, and any other method is a single point on those. This sort of step missed our check against measurements. Against 3 measured activation energies of hydrides' and HCl's sticking on Si(001) and Ge(001), with zero-point terms added and the lowest of our mechanisms for each, r²SCAN+rVV10 was off by 0.33 eV on average (98% of their mean size), and too low in each. On the same structures the error was 0.26 eV (77%) in HSE06-D3(BJ), 0.21 eV (62%) in rev-vdW-DF2, 0.19 eV (57%) in RPBE. An apparent activation energy of sticking is only a rough measure of the saddle's energy from the gas. RPBE has no dispersion term, so can put a state that dispersion binds, as it does a large adsorbed molecule, far too high. The methods' agreement is therefore also counted without it."], "members": [{"member": "at facing atoms of two dimer rows (bare Si and bare Si)", "note": "Its own record lists a doubt.", "r²SCAN+rVV10": 0.13, "HSE06-D3(BJ)": 0.19, "rev-vdW-DF2": 0.09, "RPBE": 0.16}, {"member": "at neighbouring atoms of two dimers in one row (bare Si and bare Si)", "note": "Its own record lists a doubt.", "r²SCAN+rVV10": 0.26, "HSE06-D3(BJ)": 0.31, "rev-vdW-DF2": 0.25, "RPBE": 0.27}, {"member": "at the two atoms of one dimer (bare Si and bare Si)", "r²SCAN+rVV10": 0.58, "HSE06-D3(BJ)": 0.65, "rev-vdW-DF2": 0.56, "RPBE": 0.53}], "agreement": {"margin": 0.03, "all methods but RPBE": {"on_each_member's_sign": {"agree": 3, "disagree": 0}, "on_each_pair's_order": {"agree": 3, "disagree": 0}}, "all methods": {"on_each_member's_sign": {"agree": 3, "disagree": 0}, "on_each_pair's_order": {"agree": 3, "disagree": 0}}, "HSE06-D3(BJ) against r²SCAN+rVV10": {"on_each_member's_sign": {"agree": 3, "disagree": 0}, "on_each_pair's_order": {"agree": 3, "disagree": 0}, "mean_difference": 0.06, "mean_absolute_difference_as_percent_of_the_mean_size": 18.6, "mean_absolute_difference_in_changes_between_members_as_percent_of_their_mean_size": 4.4}, "rev-vdW-DF2 against r²SCAN+rVV10": {"on_each_member's_sign": {"agree": 3, "disagree": 0}, "on_each_pair's_order": {"agree": 3, "disagree": 0}, "mean_difference": -0.0233, "mean_absolute_difference_as_percent_of_the_mean_size": 7.2, "mean_absolute_difference_in_changes_between_members_as_percent_of_their_mean_size": 6.7}, "RPBE against r²SCAN+rVV10": {"on_each_member's_sign": {"agree": 3, "disagree": 0}, "on_each_pair's_order": {"agree": 3, "disagree": 0}, "mean_difference": -0.00333, "mean_absolute_difference_as_percent_of_the_mean_size": 9.3, "mean_absolute_difference_in_changes_between_members_as_percent_of_their_mean_size": 17.8}}}, {"quantity": "the saddle's energy from the gas, in eV", "methods_and_checks": ["Plane-wave PAW DFT on slabs in the DFT code, with no zero-point terms. A learned potential proposed the structures, r²SCAN+rVV10 converged them, and any other method is a single point on those. This sort of step missed our check against measurements. Against 3 measured activation energies of hydrides' and HCl's sticking on Si(001) and Ge(001), with zero-point terms added and the lowest of our mechanisms for each, r²SCAN+rVV10 was off by 0.33 eV on average (98% of their mean size), and too low in each. On the same structures the error was 0.26 eV (77%) in HSE06-D3(BJ), 0.21 eV (62%) in rev-vdW-DF2, 0.19 eV (57%) in RPBE. An apparent activation energy of sticking is only a rough measure of the saddle's energy from the gas. RPBE has no dispersion term, so can put a state that dispersion binds, as it does a large adsorbed molecule, far too high. The methods' agreement is therefore also counted without it."], "members": [{"member": "at facing atoms of two dimer rows (bare Si and bare Si)", "note": "Its own record lists a doubt.", "r²SCAN+rVV10": -0.88, "HSE06-D3(BJ)": -1.01, "rev-vdW-DF2": -0.76, "RPBE": -0.27}, {"member": "at neighbouring atoms of two dimers in one row (bare Si and bare Si)", "note": "Its own record lists a doubt.", "r²SCAN+rVV10": -0.75, "HSE06-D3(BJ)": -0.89, "rev-vdW-DF2": -0.6, "RPBE": -0.16}, {"member": "at the two atoms of one dimer (bare Si and bare Si)", "r²SCAN+rVV10": -0.43, "HSE06-D3(BJ)": -0.55, "rev-vdW-DF2": -0.3, "RPBE": 0.1}], "agreement": {"margin": 0.03, "all methods but RPBE": {"on_each_member's_sign": {"agree": 3, "disagree": 0}, "on_each_pair's_order": {"agree": 3, "disagree": 0}}, "all methods": {"on_each_member's_sign": {"agree": 2, "disagree": 1}, "on_each_pair's_order": {"agree": 3, "disagree": 0}}, "HSE06-D3(BJ) against r²SCAN+rVV10": {"on_each_member's_sign": {"agree": 3, "disagree": 0}, "on_each_pair's_order": {"agree": 3, "disagree": 0}, "mean_difference": -0.13, "mean_absolute_difference_as_percent_of_the_mean_size": 18.9, "mean_absolute_difference_in_changes_between_members_as_percent_of_their_mean_size": 4.4}, "rev-vdW-DF2 against r²SCAN+rVV10": {"on_each_member's_sign": {"agree": 3, "disagree": 0}, "on_each_pair's_order": {"agree": 3, "disagree": 0}, "mean_difference": 0.133, "mean_absolute_difference_as_percent_of_the_mean_size": 19.4, "mean_absolute_difference_in_changes_between_members_as_percent_of_their_mean_size": 6.7}, "RPBE against r²SCAN+rVV10": {"on_each_member's_sign": {"agree": 2, "disagree": 1}, "on_each_pair's_order": {"agree": 3, "disagree": 0}, "mean_difference": 0.577, "mean_absolute_difference_as_percent_of_the_mean_size": 84.0, "mean_absolute_difference_in_changes_between_members_as_percent_of_their_mean_size": 17.8}}}, {"quantity": "the adsorption energy, in eV", "methods_and_checks": ["Plane-wave PAW DFT on slabs in the DFT code, with no zero-point terms. A learned potential proposed the structures, r²SCAN+rVV10 converged them, and any other method is a single point on those. This sort of step missed our check against measurements. Against 3 measured activation energies of hydrides' and HCl's sticking on Si(001) and Ge(001), with zero-point terms added and the lowest of our mechanisms for each, r²SCAN+rVV10 was off by 0.33 eV on average (98% of their mean size), and too low in each. On the same structures the error was 0.26 eV (77%) in HSE06-D3(BJ), 0.21 eV (62%) in rev-vdW-DF2, 0.19 eV (57%) in RPBE. An apparent activation energy of sticking is only a rough measure of the saddle's energy from the gas. RPBE has no dispersion term, so can put a state that dispersion binds, as it does a large adsorbed molecule, far too high. The methods' agreement is therefore also counted without it."], "members": [{"member": "at facing atoms of two dimer rows (bare Si and bare Si)", "note": "Its own record lists a doubt.", "r²SCAN+rVV10": -1.01, "HSE06-D3(BJ)": -1.2, "rev-vdW-DF2": -0.86, "RPBE": -0.43}, {"member": "at neighbouring atoms of two dimers in one row (bare Si and bare Si)", "note": "Its own record lists a doubt.", "r²SCAN+rVV10": -1.01, "HSE06-D3(BJ)": -1.2, "rev-vdW-DF2": -0.85, "RPBE": -0.43}, {"member": "at the two atoms of one dimer (bare Si and bare Si)", "r²SCAN+rVV10": -1.01, "HSE06-D3(BJ)": -1.2, "rev-vdW-DF2": -0.85, "RPBE": -0.43}], "agreement": {"margin": 0.03, "all methods but RPBE": {"on_each_member's_sign": {"agree": 3, "disagree": 0}, "on_each_pair's_order": {"agree": 0, "disagree": 0, "too_close_to_tell": 3}}, "all methods": {"on_each_member's_sign": {"agree": 3, "disagree": 0}, "on_each_pair's_order": {"agree": 0, "disagree": 0, "too_close_to_tell": 3}}, "HSE06-D3(BJ) against r²SCAN+rVV10": {"on_each_member's_sign": {"agree": 3, "disagree": 0}, "on_each_pair's_order": {"agree": 0, "disagree": 0, "too_close_to_tell": 3}, "mean_difference": -0.19, "mean_absolute_difference_as_percent_of_the_mean_size": 18.8, "mean_absolute_difference_in_changes_between_members_as_percent_of_their_mean_size": null}, "rev-vdW-DF2 against r²SCAN+rVV10": {"on_each_member's_sign": {"agree": 3, "disagree": 0}, "on_each_pair's_order": {"agree": 0, "disagree": 0, "too_close_to_tell": 3}, "mean_difference": 0.157, "mean_absolute_difference_as_percent_of_the_mean_size": 15.5, "mean_absolute_difference_in_changes_between_members_as_percent_of_their_mean_size": null}, "RPBE against r²SCAN+rVV10": {"on_each_member's_sign": {"agree": 3, "disagree": 0}, "on_each_pair's_order": {"agree": 0, "disagree": 0, "too_close_to_tell": 3}, "mean_difference": 0.58, "mean_absolute_difference_as_percent_of_the_mean_size": 57.4, "mean_absolute_difference_in_changes_between_members_as_percent_of_their_mean_size": null}}}, {"quantity": "the reaction energy, in eV", "methods_and_checks": ["Plane-wave PAW DFT on slabs in the DFT code, with no zero-point terms. A learned potential proposed the structures, r²SCAN+rVV10 converged them, and any other method is a single point on those. This sort of step missed our check against measurements. Against 3 measured activation energies of hydrides' and HCl's sticking on Si(001) and Ge(001), with zero-point terms added and the lowest of our mechanisms for each, r²SCAN+rVV10 was off by 0.33 eV on average (98% of their mean size), and too low in each. On the same structures the error was 0.26 eV (77%) in HSE06-D3(BJ), 0.21 eV (62%) in rev-vdW-DF2, 0.19 eV (57%) in RPBE. An apparent activation energy of sticking is only a rough measure of the saddle's energy from the gas. RPBE has no dispersion term, so can put a state that dispersion binds, as it does a large adsorbed molecule, far too high. The methods' agreement is therefore also counted without it."], "members": [{"member": "at facing atoms of two dimer rows (bare Si and bare Si)", "note": "Its own record lists a doubt.", "r²SCAN+rVV10": -2.32, "HSE06-D3(BJ)": -2.32, "rev-vdW-DF2": -1.87, "RPBE": -1.48}, {"member": "at neighbouring atoms of two dimers in one row (bare Si and bare Si)", "note": "Its own record lists a doubt.", "r²SCAN+rVV10": -2.4, "HSE06-D3(BJ)": -2.42, "rev-vdW-DF2": -1.97, "RPBE": -1.58}, {"member": "at the two atoms of one dimer (bare Si and bare Si)", "r²SCAN+rVV10": -2.53, "HSE06-D3(BJ)": -2.6, "rev-vdW-DF2": -2.29, "RPBE": -1.87}], "agreement": {"margin": 0.03, "all methods but RPBE": {"on_each_member's_sign": {"agree": 3, "disagree": 0}, "on_each_pair's_order": {"agree": 3, "disagree": 0}}, "all methods": {"on_each_member's_sign": {"agree": 3, "disagree": 0}, "on_each_pair's_order": {"agree": 3, "disagree": 0}}, "HSE06-D3(BJ) against r²SCAN+rVV10": {"on_each_member's_sign": {"agree": 3, "disagree": 0}, "on_each_pair's_order": {"agree": 3, "disagree": 0}, "mean_difference": -0.03, "mean_absolute_difference_as_percent_of_the_mean_size": 1.2, "mean_absolute_difference_in_changes_between_members_as_percent_of_their_mean_size": 33.3}, "rev-vdW-DF2 against r²SCAN+rVV10": {"on_each_member's_sign": {"agree": 3, "disagree": 0}, "on_each_pair's_order": {"agree": 3, "disagree": 0}, "mean_difference": 0.373, "mean_absolute_difference_as_percent_of_the_mean_size": 15.4, "mean_absolute_difference_in_changes_between_members_as_percent_of_their_mean_size": 100.0}, "RPBE against r²SCAN+rVV10": {"on_each_member's_sign": {"agree": 3, "disagree": 0}, "on_each_pair's_order": {"agree": 3, "disagree": 0}, "mean_difference": 0.773, "mean_absolute_difference_as_percent_of_the_mean_size": 32.0, "mean_absolute_difference_in_changes_between_members_as_percent_of_their_mean_size": 85.7}}}]}